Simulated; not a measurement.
{"material": "amorphous Hf₅₀La₅₀ oxide", "family": "amorphous high-κ oxides", "design": {"base": "La", "second": "Hf", "second_percent": 50, "third": null, "third_percent": 0, "fourth": null, "fourth_percent": 0, "nitrogen": 0}, "nominal_atomic_percent": {"Hf": 18.18, "La": 18.18, "O": 63.64}, "method": "One cell of this glass, which learned potentials quenched from the melt and DFT then relaxed. One cell's values scatter about the glass's. Springs kept the hot anions from pairing. So fast a quench leaves more disorder than a real glass has, and the composition may really crystallise or unmix. VASP then calculated the cells in r²SCAN+rVV10 at one k-point, without spin. A cell counts as relaxed if no force is over 0.15 eV/Å. A learned potential proposes how the ions follow a strain or a field, and directions in which it slides are pinned. That can leave one cell's modulus a fifth too high. The moduli are Voigt's averages, an upper bound. Neighbours are counted within 1.32 times the cation's usual distance to its three nearest anions, and their means are over the cations. The mean bond length averages each kind of bond's median. The formation energy is from the elements' crystals and molecules, whose runs had their own cutoff and k-meshes, with no correction. The electrons' responses are plain r²SCAN's. The spectrum is of independent electrons on a finer mesh, with the empty bands raised by HSE06's shift. Tauc's line is fitted where α is 30,000 to 200,000 per cm, and no gap is given where it ends well below the cells' lowest transitions. The index is at 633 nm, from ε∞ in a finite field, with that spectrum's dispersion.", "check_against_measurements": {"summary": "Against measurements on dense films and bulk glasses of oxides and oxynitrides, this method's mean error, and its root-mean-square error in a change, were: density 1% low and 5% (45 cases); Young's modulus 18% low and 21% (29 cases); index 1% high and 3% (34 cases); dielectric constant κ 3% low and 37% (76 cases); Tauc gap 13% low and 23% (31 cases, and 1 with no value). Over amorphous materials of all sorts, they were 1% high and 2% for 50 bond lengths, and 1% high and 13% for 53 coordination numbers. No formation energy or thermal conductivity was compared.", "properties": {"density": {"bar": "met", "least_change_taken_as_resolved": "12%"}, "Young's modulus": {"bar": "missed, with an error in a change of 21% (23% among films), against a bar of 11% and 64% for predicting no change", "least_change_taken_as_resolved": "26%"}, "refractive index": {"bar": "missed, with an error in a change of 4.1% among films, against a bar of 3.5% and 19% for predicting no change", "least_change_taken_as_resolved": "7%"}, "dielectric constant κ": {"bar": "missed, with an error in a change of 37% (45% among films), against a bar of 15% and 90% for predicting no change", "least_change_taken_as_resolved": "57%"}, "Tauc gap": {"bar": "missed, with an error in a change of 23%, against a bar of 9% and 39% for predicting no change", "least_change_taken_as_resolved": "26%"}, "mean bond length": {"bar": "missed, with an error in a change of 2.7% among films, against a bar of 2% and 22% for predicting no change", "least_change_taken_as_resolved": "4%"}, "mean coordination number": {"bar": "missed, with an error in a change of 13% (15% among films), against a bar of 10% and 69% for predicting no change", "least_change_taken_as_resolved": "17%"}}}, "known_limit": "In the comparison with measurements, five of nine films with much La or Zr had a calculated κ of 1.6 to 1.8 times the measured one, though two of LaLuO₃ had a third too little. So a rise in κ that comes from adding either may not be real.", "atoms_in_the_cell": {"Hf": 18, "La": 18, "O": 63}, "density_g_per_cm3": 7.682, "youngs_modulus_gpa": 102.667, "mean_coordination": 6.528, "mean_bond_length_angstrom": 2.305, "formation_energy_ev_per_atom": -3.766, "static_dielectric_constant": 19.52, "refractive_index": 2.061, "tauc_gap_ev": 5.361, "bulk_modulus_gpa": 108.623, "shear_modulus_gpa": 38.238, "electronic_dielectric_constant": 4.124, "hse06_gap_between_levels_at_gamma_ev": 5.031, "failures": [], "structure_from_the_learned_potential": {"cubic_cell_side_angstrom": 11.4, "positions_angstrom": {"Hf": [[11.187, 10.62, 9.703], [8.635, 0.688, 8.251], [10.43, 8.571, 1.219], [3.852, 10.743, 4.716], [9.492, 5.697, 2.169], [7.044, 0.016, 4.96], [2.34, 1.899, 9.772], [8.029, 8.552, 7.015], [3.402, 2.885, 2.658], [7.287, 2.726, 2.356], [8.04, 9.463, 10.262], [11.116, 7.203, 4.715], [9.221, 0.187, 2.008], [5.167, 7.878, 5.796], [8.1, 3.892, 8.337], [7.416, 5.657, 10.879], [2.125, 1.972, 5.836], [5.057, 7.905, 11.057]], "La": [[5.043, 10.586, 8.511], [2.689, 5.414, 4.911], [0.135, 3.81, 7.876], [9.89, 2.685, 11.187], [10.787, 7.047, 9.419], [2.673, 8.189, 2.287], [1.553, 4.856, 0.383], [1.954, 8.616, 6.885], [11.144, 3.031, 3.459], [3.692, 5.804, 8.938], [5.521, 2.782, 10.647], [5.155, 11.076, 1.381], [8.1, 5.526, 5.37], [7.306, 8.65, 3.011], [10.826, 11.168, 5.452], [1.388, 0.298, 1.54], [5.477, 5.56, 2.355], [5.311, 2.817, 5.873]], "O": [[5.391, 5.865, 11.335], [7.121, 7.633, 10.472], [0.631, 3.088, 10.259], [9.099, 5.077, 9.866], [10.716, 6.731, 0.557], [0.136, 2.156, 5.765], [1.48, 2.717, 1.791], [1.36, 5.689, 9.214], [3.15, 7.258, 0.163], [0.357, 9.036, 5.241], [9.722, 7.664, 2.942], [9.263, 2.215, 2.151], [1.773, 1.924, 7.932], [4.665, 4.199, 4.15], [5.249, 8.512, 1.621], [5.381, 3.167, 1.79], [0.825, 6.457, 6.211], [8.571, 10.637, 3.717], [9.279, 7.669, 5.757], [9.63, 2.504, 8.674], [8.561, 0.34, 6.264], [3.365, 3.685, 10.248], [7.614, 3.71, 0.384], [10.6, 0.36, 0.532], [10.981, 0.546, 3.237], [5.368, 0.401, 6.092], [2.101, 11.271, 5.741], [0.726, 9.367, 1.617], [3.159, 4.874, 2.106], [4.344, 8.197, 9.191], [10.254, 9.047, 10.674], [6.965, 1.897, 4.184], [8.959, 8.299, 8.74], [10.204, 5.335, 4.079], [7.87, 4.551, 3.1], [3.611, 1.389, 1.149], [7.804, 6.463, 1.369], [8.6, 9.661, 1.12], [4.158, 9.549, 6.578], [3.103, 10.503, 2.802], [7.267, 0.828, 1.432], [1.442, 0.168, 10.386], [7.376, 10.244, 8.314], [9.555, 4.851, 7.217], [3.805, 6.673, 6.696], [6.197, 6.916, 4.259], [7.116, 1.983, 8.726], [3.156, 3.623, 6.567], [9.051, 11.272, 10.028], [3.715, 8.408, 4.432], [10.61, 11.333, 7.947], [7.095, 3.968, 6.62], [3.63, 1.466, 4.295], [6.449, 4.617, 9.332], [1.2, 6.747, 3.44], [6.8, 9.353, 5.564], [1.917, 3.343, 4.245], [10.68, 4.303, 1.371], [6.737, 7.12, 7.013], [4.209, 1.084, 9.592], [0.668, 9.049, 8.76], [5.689, 10.64, 3.594], [6.021, 9.976, 10.73]]}}, "structure_relaxed_by_dft": {"cubic_cell_side_angstrom": 11.326, "positions_angstrom": {"Hf": [[11.076, 10.577, 9.716], [8.55, 0.671, 8.195], [10.371, 8.486, 1.157], [3.811, 10.884, 4.698], [9.447, 5.673, 2.198], [6.998, 11.314, 4.902], [2.32, 1.864, 9.797], [7.99, 8.753, 6.867], [3.355, 2.914, 2.64], [7.236, 2.738, 2.378], [7.91, 9.411, 10.172], [11.109, 7.272, 4.688], [9.147, 0.166, 1.971], [5.223, 7.661, 5.614], [8.03, 3.911, 8.305], [7.288, 5.639, 10.851], [2.106, 2.058, 5.881], [4.935, 7.892, 10.913]], "La": [[4.898, 10.497, 8.381], [2.663, 5.426, 4.886], [0.153, 3.803, 7.887], [9.787, 2.697, 11.12], [10.586, 6.971, 9.263], [2.672, 8.068, 2.248], [1.479, 4.911, 0.382], [2.027, 8.355, 7.091], [11.043, 2.996, 3.475], [3.724, 5.59, 8.842], [5.491, 2.718, 10.63], [5.103, 11.02, 1.317], [8.21, 5.611, 5.403], [7.276, 8.609, 2.918], [10.887, 11.032, 5.504], [1.365, 0.264, 1.566], [5.383, 5.623, 2.447], [5.328, 2.845, 5.875]], "O": [[5.283, 5.859, 11.264], [7.008, 7.587, 10.345], [0.615, 3.076, 10.23], [8.993, 5.041, 9.899], [10.708, 6.664, 0.505], [0.101, 2.178, 5.795], [1.423, 2.659, 1.831], [1.359, 5.675, 9.114], [3.056, 7.241, 0.111], [0.636, 9.007, 5.215], [9.686, 7.66, 2.92], [9.198, 2.177, 2.122], [1.771, 1.936, 7.952], [4.634, 4.155, 4.137], [5.171, 8.471, 1.541], [5.328, 3.128, 1.817], [0.805, 6.454, 6.214], [8.478, 10.571, 3.656], [9.338, 7.874, 5.706], [9.534, 2.519, 8.602], [8.501, 11.127, 6.309], [3.35, 3.635, 10.225], [7.521, 3.681, 0.408], [10.528, 0.301, 0.475], [10.894, 0.491, 3.236], [5.341, 0.397, 6.108], [2.109, 0.024, 5.804], [0.739, 9.288, 1.511], [3.1, 4.851, 2.061], [4.159, 8.257, 9.035], [10.077, 8.974, 10.565], [6.985, 1.895, 4.235], [8.839, 8.34, 8.606], [10.22, 5.341, 4.094], [7.909, 4.51, 3.103], [3.549, 1.38, 1.107], [7.771, 6.462, 1.351], [8.504, 9.61, 1.068], [4.0, 9.298, 6.046], [3.049, 10.364, 2.911], [7.189, 0.845, 1.388], [1.449, 0.128, 10.38], [7.188, 10.227, 8.314], [9.538, 5.008, 7.354], [3.856, 6.582, 6.701], [6.561, 6.819, 4.206], [7.036, 2.0, 8.592], [3.183, 3.668, 6.662], [8.899, 11.254, 9.976], [4.035, 7.167, 4.005], [10.554, 0.036, 7.969], [7.161, 3.97, 6.529], [3.645, 1.573, 4.322], [6.328, 4.585, 9.265], [1.159, 6.722, 3.35], [6.632, 9.27, 5.395], [1.887, 3.338, 4.255], [10.597, 4.277, 1.385], [6.775, 7.18, 6.91], [4.179, 1.024, 9.552], [0.619, 9.009, 8.751], [5.611, 10.663, 3.547], [5.861, 9.909, 10.625]]}}, "run_times": ["melt and quench on the learned potential PET-MAD-S 1.6, 6 runs (99 atoms): 11,687 to 22,250 s each on 4 vCPUs (AMD EPYC).", "r²SCAN+rVV10 relaxation in VASP, 6 runs (99 atoms): 528 to 6,086 s each on 16 vCPUs (AMD EPYC, Intel Xeon).", "r²SCAN response to a field in VASP, 4 runs (99 atoms): 1,940 to 4,527 s each on 16 vCPUs (AMD EPYC, Intel Xeon).", "r²SCAN+rVV10 force constants in VASP, 4 runs (99 atoms): 1,030 to 1,768 s each on 16 vCPUs (AMD EPYC, Intel Xeon).", "r²SCAN+rVV10 elastic constants in VASP, 6 runs (99 atoms): 1,671 to 4,473 s each on 16 vCPUs (AMD EPYC, Intel Xeon).", "HSE06 levels in VASP, 4 runs (99 atoms): 299 to 805 s each on 16 vCPUs (AMD EPYC, Intel Xeon).", "r²SCAN optical spectrum in VASP, 4 runs (99 atoms): 818 to 1,587 s each on 16 vCPUs (AMD EPYC, Intel Xeon)."]}